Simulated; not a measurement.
{"material": "amorphous Ge₄₀S₆₀", "nominal_atomic_percent": {"Ge": 40.0, "S": 60.0}, "how_its_cells_were_made": "A learned potential (a NEP) cooled 6 melts of about 100 atoms (starting temperature 1200 K) at 0.7 K/ps, under 0.3 GPa, and another, PET-MAD, annealed them. VASP, in r²SCAN+rVV10 without spin, then relaxed each glass's atoms and volume at 0 K. The melts were cooled under a load, which was chosen to bring six trial glasses near their measured densities. So fast a quench leaves more disorder than a real glass has, and the composition may really crystallise or unmix.", "cells": 6, "density": {"method": "The volume that VASP's r²SCAN+rVV10 gave after the learned potential's quench.", "known_error": "It was about 4% under the measured density in 32 chalcogenide glasses and films.", "g_per_cm3": 3.14}, "thermal_conductivity": {"method": "Calculated by the harmonic theory of Allen and Feldman, in r²SCAN+rVV10 without spin, by our plane-wave PAW DFT code. That relaxed each cell's atoms again at its volume, to 0.003 eV/Å, and found its force constants by perturbation theory, at 300 eV and Γ. They were interpolated to 4×4×4 wavevectors, with the long-ranged forces of the Born charges. A mode's diffusivity sums its couplings to the others by the heat flux, and we gave that sum's delta function a Gaussian's standard deviation of 0.58 to 0.6 meV, which is four spacings of the lower half of the modes. The modes have Bose–Einstein statistics, and the structure is frozen at every temperature. Anharmonicity, the long free paths of sound waves, any electrons' heat and a film's interfaces are left out.", "known_error": "It usually reads low, and it failed its check on changes. For about 35 chalcogenide glasses and films at room temperature, it gave a median of about 0.75 of the measured value, and 0.6 to 1.15 for eight in ten. Most bulk selenides read about 0.7, as did Ge₂Sb₂Te₅, the best-measured film, while one laboratory's films and two Te-rich glasses mostly read high. It followed the changes among bulk Ge–Ga–Se glasses, but among like tellurides it did worse than assuming none. Other temperatures are unchecked, and many such glasses soften or crystallise below 600 K.", "numerical_tests": "In tests on about ten chalcogenide cells, another k-point moved the value at 300 K by up to 4%, and the recommended 500 eV by about 1% at most. Leaving out the Born charges' forces lowered it by 2 to 6%. VASP's force constants, with our own sum, gave 7% more in one cell. Twice the atoms moved GeSe₂'s by −1 ± 3%.", "cautions": ["Some of these results are doubtful; see the notes after them."], "at_300_k_w_per_m_k": 0.242, "its_standard_error_over_the_cells": 0.008, "by_cell_at_300_k_w_per_m_k": {"1": 0.22, "2": 0.255, "3": 0.244, "4": 0.27, "5": 0.245, "6": 0.217}, "thermal_diffusivity_at_300_k_mm2_per_s": 0.167, "by_temperature_w_per_m_k": {"100 K": 0.192, "150 K": 0.216, "200 K": 0.23, "250 K": 0.237, "300 K": 0.242, "400 K": 0.247, "500 K": 0.25, "600 K": 0.251}, "notes_on_the_results": {"cautions": ["In cell 6, some interpolated modes away from Γ are imaginary, and are left out.", "Cell 6: It had an imaginary mode of 10.9 cm⁻¹ at Γ, and was pushed along that and relaxed again."]}}, "minimum_thermal_conductivity": {"method": "Cahill and Pohl's formula, for comparison, with the speeds of sound from Voigt's averages of VASP's r²SCAN+rVV10 elastic constants. For those a learned potential proposed how the ions follow a strain.", "known_error": "It reads high. For about 35 chalcogenides, the value at 300 K was a median 1.3 times the measured one, and 1.1 to 2.1 for eight in ten. Such cells' Young's moduli average about 14% under the measured ones, so the speeds are probably a little low.", "longitudinal_and_transverse_speeds_km_per_s": [3.18, 1.78], "at_300_k_w_per_m_k": 0.42, "at_high_temperature_w_per_m_k": 0.43}, "thermodynamics": {"method": "Our harmonic sums over the same r²SCAN+rVV10 modes of our DFT code, at constant volume.", "known_error": "They weren't checked against measurements. They leave out anharmonicity, expansion, the glass transition and the configurational entropy.", "heat_capacity_j_per_g_k": {"100 K": 0.272, "150 K": 0.357, "200 K": 0.41, "250 K": 0.442, "300 K": 0.462, "400 K": 0.484, "500 K": 0.495, "600 K": 0.501}, "vibrational_entropy_at_300_k_j_per_k_and_mole_of_atoms": 31.3, "zero_point_energy_mev_per_atom": 40.2}, "vibrations": {"method": "Our sums over the same harmonic r²SCAN+rVV10 modes and Allen–Feldman diffusivities of our DFT code, with the cells pooled. A participation ratio is 1 where all atoms share a mode's energy equally.", "known_error": "They weren't checked against measurements. In four cells of various glasses, VASP's wavenumbers agreed within about 5 cm⁻¹ (root mean square). So small a cell describes the lowest band poorly, and overstates a localised mode's participation ratio.", "columns": ["per cent of the modes", "their mean diffusivity in mm²/s", "per cent of the conductivity at 300 K", "their mean participation ratio at Γ", "per cent of the infrared intensity at Γ, by the Born charges of every cell"], "by_wavenumber_per_cm": {"0 to 50": [6.8, 0.522, 23.7, 0.43, 0.6], "50 to 100": [16.6, 0.305, 33.7, 0.45, 2.5], "100 to 150": [18.4, 0.175, 21.0, 0.43, 6.1], "150 to 200": [12.1, 0.1, 7.7, 0.33, 5.7], "200 to 250": [5.8, 0.034, 1.2, 0.12, 6.1], "250 to 300": [5.2, 0.034, 1.0, 0.08, 12.6], "300 to 350": [11.6, 0.056, 3.5, 0.16, 28.1], "350 to 400": [14.1, 0.08, 5.8, 0.23, 26.5], "400 to 450": [9.1, 0.052, 2.3, 0.16, 11.5], "450 to 500": [0.2, 0.002, 0.0, 0.03, 0.2]}}, "dielectric_response": {"method": "Perturbation theory in r²SCAN+rVV10 by our DFT code, on one shifted k-point, with the ions' part from the harmonic modes at Γ. One soft mode can dominate that part in a cell, so these are medians over every cell.", "known_error": "These weren't checked against measurements, and defect levels in a quenched cell's gap can inflate them. In 99 chalcogenide cells the electronic constant was a median 6% above that of a method in VASP, and the static one 9%.", "electronic_dielectric_constant": 6.1, "static_dielectric_constant": 11.1, "mean_born_charges_e": {"Ge": 2.36, "S": -1.57}}, "run_times": ["r²SCAN+rVV10 relaxation, perturbation theory with a field and Allen–Feldman sums in our DFT code, 6 runs (100 atoms): 525 to 1,286 s each on 16 vCPUs (AMD EPYC)."]}